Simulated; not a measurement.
{"title": "The resistivity that RhSi's own point defects add", "method": "Plane-wave PAW DFT, at 570 eV with a Fermi–Dirac smearing of 0.1 eV. In a small cell of 64 sites, r²SCAN relaxed each defect from one or more shaken starts with no symmetry, and the lowest end was searched for lower electronic and magnetic states in each functional but LAK, which is run without spin, and only where r²SCAN finds no moment. A moment that gains under 0.01 eV is dropped. That form, and up to two within 0.2 eV of it, were then relaxed with their symmetry held in a large cell of 192 sites at the crystal's own lattice, which chose between them. The resistivity is that of a lone defect in the infinite metal, to all orders in the large cell's self-consistent potential (on 3×3×3 k-points), and is averaged over its equivalent sites and orientations. One at.% is one defect for each 100 of the crystal's atoms. PBEsol, RPBE and LAK take the same structure, scaled to their own volume of the crystal. It's the cold, dilute limit, with no phonons, clusters or Kondo effect, and with no spin–orbit coupling unless that is named.", "our tests": "In our r²SCAN tests on about ten symmetric defects in six good metals, a denser mesh or a smearing of 0.04 eV changed the resistivity by at most 2%, and a cell of half the size by at most 4% (or 5% for one very weak scatterer). On 28 impurities' places, about twice as many fresh starts of the same kinds found nothing lower by more than about 0.01 eV, but other kinds of start often did. The functionals' spread is no bound on the error.", "lab check": "This method passed its lab check on elemental metals. The main method differed from the measured residual resistivities of 67 solutes and vacancies, in 12 elemental metals, by 30% on average, where our limit for passing is 35%. The 6 vacancies were off by a factor of 1.6 on average (5 too high), and the 12 solutes in cobalt by a factor of 1.6 on average (11 too low). The worst was a magnetic solute, too low by a factor of 4.9 in r²SCAN, but within a quarter in three other functionals. The main method differed from 6 less certain values, among them Ru's only two, by a factor of 2.3 on average. We found no measurement for Rh, Ir or a compound.", "host": {"formula": "RhSi", "structure": "MnP type", "space group": "Pnma (62)", "a, b and c in r²SCAN, Å": [5.545, 3.095, 6.372]}, "defects": [{"defect": "Si between the sites", "the added resistivity in the dilute limit, in µΩ·cm per at.%, as a mean over directions": {"r²SCAN": 197.0, "PBEsol": 197.0, "RPBE": 205.0, "LAK": 209.0}, "the methods' range, as % of their mean": 6, "that resistivity along each axis, in r²SCAN": {"a": 406.0, "b": 60.6, "c": 125.0}, "that resistivity from the small cell, in r²SCAN": {"relaxed": 164.0}, "the relaxed defect, in r²SCAN": {"nearest atoms' distances from it, Å (and those of their sites in the perfect crystal)": ["2 Si at 2.28 (1.88)", "2 Rh at 2.36 (2.27)", "1 Si at 2.36 (2.20)", "2 Rh at 2.37 (2.33)", "1 Rh at 2.42 (2.48)", "1 Si at 2.44 (2.29)", "1 Rh at 2.73 (2.86)"], "largest move of a host atom, Å": 0.4, "swelling of the crystal at a fixed number of sites, Å³, from the stress": 14.8, "Bader charge, e": 0.7, "host atoms' median Bader charges, e": {"Si": 0.81, "Rh": -0.81}}, "search": {"starts": 4, "of which ended in this form": 3, "next lowest ends, in r²SCAN": [{"eV higher, in the small cell": 0.57, "nearest atoms": {"Si": 4, "Rh": 6}, "shortest distance, Å": 2.27}]}, "doubts": ["Some of these results are doubtful; see the notes after them."], "notes_on_the_results": {"doubts": ["Defects add very much in this crystal, as they do in semimetals. The value is only the slope at vanishing concentration, with the pure, cold crystal's Fermi level. A whole at.% would shift and blur the bands, and may add far less, as it may at room temperature.", "The small cell's value is 17% lower, so the large one's may not have converged.", "Its r²SCAN energy of formation is about 0.3 eV lower than in the small cell, and so may not have converged.", "Even the large cell's outer half moves by 0.03 Å (rms), where under 0.01 is usual, so the defect's resistivity and energy may depend on the cell.", "In r²SCAN, PBEsol, RPBE and LAK the program warns that the defect's disturbance fills the supercell."]}}, {"defect": "Rh between the sites", "the added resistivity in the dilute limit, in µΩ·cm per at.%, as a mean over directions": {"r²SCAN": 338.0, "PBEsol": 341.0, "RPBE": 347.0, "LAK": 344.0}, "the methods' range, as % of their mean": 3, "that resistivity along each axis, in r²SCAN": {"a": 743.0, "b": 74.1, "c": 196.0}, "that resistivity from the small cell, in r²SCAN": {"relaxed": 320.0}, "the relaxed defect, in r²SCAN": {"nearest atoms' distances from it, Å (and those of their sites in the perfect crystal)": ["2 Si at 2.20 (1.83)", "1 Si at 2.24 (2.08)", "1 Si at 2.30 (2.32)", "2 Rh at 2.60 (2.26)", "1 Rh at 2.63 (2.56)", "2 Rh at 2.65 (2.43)"], "largest move of a host atom, Å": 0.4, "swelling of the crystal at a fixed number of sites, Å³, from the stress": 19.6, "Bader charge, e": -1.63, "host atoms' median Bader charges, e": {"Si": 0.82, "Rh": -0.81}}, "search": {"starts": 4, "of which ended in this form": 4}, "doubts": ["Some of these results are doubtful; see the notes after them."], "notes_on_the_results": {"doubts": ["Defects add very much in this crystal, as they do in semimetals. The value is only the slope at vanishing concentration, with the pure, cold crystal's Fermi level. A whole at.% would shift and blur the bands, and may add far less, as it may at room temperature.", "Even the large cell's outer half moves by 0.03 Å (rms), where under 0.01 is usual, so the defect's resistivity and energy may depend on the cell."]}}, {"defect": "a vacancy on the Si site", "the added resistivity in the dilute limit, in µΩ·cm per at.%, as a mean over directions": {"r²SCAN": 294.0, "PBEsol": 287.0, "RPBE": 302.0, "LAK": 306.0}, "the methods' range, as % of their mean": 6, "that resistivity along each axis, in r²SCAN": {"a": 645.0, "b": 55.9, "c": 182.0}, "that resistivity from the small cell, in r²SCAN": {"relaxed": 284.0, "with the host's atoms left on their sites": 276.0}, "the relaxed defect, in r²SCAN": {"nearest atoms' distances from the empty site, Å (and those of their sites in the perfect crystal)": ["2 Rh at 2.43 (2.41)", "1 Rh at 2.47 (2.42)", "1 Rh at 2.56 (2.47)", "2 Si at 2.56 (2.66)", "2 Rh at 2.57 (2.51)", "2 Si at 2.97 (3.09)"], "largest move of a host atom, Å": 0.13, "swelling of the crystal at a fixed number of sites, Å³, from the stress": -4.3}, "search": {"starts": 1}, "doubts": ["Some of these results are doubtful; see the notes after them."], "notes_on_the_results": {"doubts": ["Defects add very much in this crystal, as they do in semimetals. The value is only the slope at vanishing concentration, with the pure, cold crystal's Fermi level. A whole at.% would shift and blur the bands, and may add far less, as it may at room temperature."]}}, {"defect": "a vacancy on the Rh site", "the added resistivity in the dilute limit, in µΩ·cm per at.%, as a mean over directions": {"r²SCAN": 88.1, "PBEsol": 89.7, "RPBE": 93.1, "LAK": 91.4}, "the methods' range, as % of their mean": 6, "that resistivity along each axis, in r²SCAN": {"a": 179.0, "b": 27.6, "c": 57.5}, "that resistivity from the small cell, in r²SCAN": {"relaxed": 93.4, "with the host's atoms left on their sites": 83.3}, "the relaxed defect, in r²SCAN": {"nearest atoms' distances from the empty site, Å (and those of their sites in the perfect crystal)": ["2 Si at 2.32 (2.41)", "1 Si at 2.35 (2.42)", "2 Si at 2.43 (2.51)", "1 Si at 2.49 (2.47)", "1 Rh at 2.78 (2.84)", "1 Rh at 2.79 (2.84)"], "largest move of a host atom, Å": 0.09, "swelling of the crystal at a fixed number of sites, Å³, from the stress": -4.4}, "search": {"starts": 1}, "doubts": ["Some of these results are doubtful; see the notes after them."], "notes_on_the_results": {"doubts": ["Defects add very much in this crystal, as they do in semimetals. The value is only the slope at vanishing concentration, with the pure, cold crystal's Fermi level. A whole at.% would shift and blur the bands, and may add far less, as it may at room temperature."]}}, {"defect": "Si on the Rh site", "the added resistivity in the dilute limit, in µΩ·cm per at.%, as a mean over directions": {"r²SCAN": 162.0, "PBEsol": 164.0, "RPBE": 170.0, "LAK": 169.0}, "the methods' range, as % of their mean": 5, "that resistivity along each axis, in r²SCAN": {"a": 362.0, "b": 44.0, "c": 81.6}, "that resistivity from the small cell, in r²SCAN": {"relaxed": 159.0, "with the host's atoms left on their sites": 189.0}, "the relaxed defect, in r²SCAN": {"nearest atoms' distances from it, Å (and those of their sites in the perfect crystal)": ["1 Si at 2.51 (2.42)", "2 Si at 2.53 (2.36)", "2 Si at 2.58 (2.57)", "1 Si at 2.62 (2.57)", "1 Rh at 2.63 (2.75)", "2 Rh at 2.73 (2.88)", "1 Rh at 2.97 (3.00)", "2 Rh at 3.11 (3.10)"], "largest move of a host atom, Å": 0.17, "distance from the site's middle, Å": 0.2, "swelling of the crystal at a fixed number of sites, Å³, from the stress": 2.0, "Bader charge, e": 0.22, "host atoms' median Bader charges, e": {"Si": 0.8, "Rh": -0.81}}, "search": {"starts": 1}, "doubts": ["Some of these results are doubtful; see the notes after them."], "notes_on_the_results": {"doubts": ["Defects add very much in this crystal, as they do in semimetals. The value is only the slope at vanishing concentration, with the pure, cold crystal's Fermi level. A whole at.% would shift and blur the bands, and may add far less, as it may at room temperature."]}}, {"defect": "Rh on the Si site", "the added resistivity in the dilute limit, in µΩ·cm per at.%, as a mean over directions": {"r²SCAN": 261.0, "PBEsol": 274.0, "RPBE": 282.0, "LAK": 253.0}, "the methods' range, as % of their mean": 11, "that resistivity along each axis, in r²SCAN": {"a": 584.0, "b": 39.6, "c": 158.0}, "that resistivity from the small cell, in r²SCAN": {"relaxed": 277.0, "with the host's atoms left on their sites": 214.0}, "the relaxed defect, in r²SCAN": {"nearest atoms' distances from it, Å (and those of their sites in the perfect crystal)": ["2 Si at 2.40 (2.52)", "2 Rh at 2.58 (2.36)", "1 Rh at 2.60 (2.38)", "1 Rh at 2.61 (2.53)", "2 Rh at 2.75 (2.64)"], "largest move of a host atom, Å": 0.23, "distance from the site's middle, Å": 0.18, "swelling of the crystal at a fixed number of sites, Å³, from the stress": 4.3, "Bader charge, e": -0.45, "host atoms' median Bader charges, e": {"Si": 0.81, "Rh": -0.81}}, "search": {"starts": 1}, "doubts": ["Some of these results are doubtful; see the notes after them."], "notes_on_the_results": {"doubts": ["Defects add very much in this crystal, as they do in semimetals. The value is only the slope at vanishing concentration, with the pure, cold crystal's Fermi level. A whole at.% would shift and blur the bands, and may add far less, as it may at room temperature."]}}], "off its composition": {"about": "The host's chemical potentials are those of dilute vacancies and antisites (and of any self-interstitials that were calculated) at a low temperature. An excess is held by the commonest of them, as long as that has under 2% of its sites at 400 °C. Near that limit, or near a switch, several defects share it. In our tests the given value was then up to 45% off at that limit, and up to severalfold or more at a switch. No second phase is allowed for, so a real compound may not get that far off its composition.", "energies of formation at the exact composition, eV": {"Si between the sites": {"r²SCAN": 2.78, "PBEsol": 2.91, "RPBE": 2.64}, "Rh between the sites": {"r²SCAN": 3.2, "PBEsol": 3.0, "RPBE": 2.92}, "a vacancy on the Si site": {"r²SCAN": 2.15, "PBEsol": 2.21, "RPBE": 1.95}, "a vacancy on the Rh site": {"r²SCAN": 2.15, "PBEsol": 2.21, "RPBE": 1.95}, "Si on the Rh site": {"r²SCAN": 2.91, "PBEsol": 2.93, "RPBE": 2.61}, "Rh on the Si site": {"r²SCAN": 3.3, "PBEsol": 3.09, "RPBE": 3.06}}, "the switch for Rh": "As the excess grows another defect takes it over, unless a second phase forms first. In equilibrium at 400 °C, with no vibrations, the fraction of their sites that each has at that switch is about 3e-08 in r²SCAN, 1e-10 in PBEsol and 5e-07 in RPBE.", "an excess of Rh, below the switch": {"is held by": {"r²SCAN": "a vacancy on the Si site", "PBEsol": "a vacancy on the Si site", "RPBE": "a vacancy on the Si site"}, "added resistivity in the dilute limit, µΩ·cm for each at.% more Rh": {"r²SCAN": 588.0, "PBEsol": 574.0, "RPBE": 604.0}, "doubt": "Defects add very much in this crystal, as they do in semimetals. The value is only the slope at vanishing concentration, with the pure, cold crystal's Fermi level. A whole at.% would shift and blur the bands, and may add far less, as it may at room temperature."}, "an excess of Rh, above the switch": {"is held by": {"r²SCAN": "Rh on the Si site", "PBEsol": "Rh on the Si site", "RPBE": "Rh on the Si site"}, "added resistivity in the dilute limit, µΩ·cm for each at.% more Rh": {"r²SCAN": 261.0, "PBEsol": 274.0, "RPBE": 282.0}, "doubt": "Defects add very much in this crystal, as they do in semimetals. The value is only the slope at vanishing concentration, with the pure, cold crystal's Fermi level. A whole at.% would shift and blur the bands, and may add far less, as it may at room temperature."}, "the switch for Si": "As the excess grows another defect takes it over, unless a second phase forms first. In equilibrium at 400 °C, with no vibrations, the fraction of their sites that each has at that switch is about 4e-11 in r²SCAN, 7e-12 in PBEsol and 2e-10 in RPBE.", "an excess of Si, below the switch": {"is held by": {"r²SCAN": "a vacancy on the Rh site", "PBEsol": "a vacancy on the Rh site", "RPBE": "a vacancy on the Rh site"}, "added resistivity in the dilute limit, µΩ·cm for each at.% more Si": {"r²SCAN": 176.0, "PBEsol": 179.0, "RPBE": 186.0}, "doubt": "Defects add very much in this crystal, as they do in semimetals. The value is only the slope at vanishing concentration, with the pure, cold crystal's Fermi level. A whole at.% would shift and blur the bands, and may add far less, as it may at room temperature."}, "an excess of Si, above the switch": {"is held by": {"r²SCAN": "Si on the Rh site", "PBEsol": "Si on the Rh site", "RPBE": "Si on the Rh site"}, "added resistivity in the dilute limit, µΩ·cm for each at.% more Si": {"r²SCAN": 162.0, "PBEsol": 164.0, "RPBE": 170.0}, "doubt": "Defects add very much in this crystal, as they do in semimetals. The value is only the slope at vanishing concentration, with the pure, cold crystal's Fermi level. A whole at.% would shift and blur the bands, and may add far less, as it may at room temperature."}}, "series": ["The resistivity of compounds for wiring that are off their composition (those whose own defects typically add over 60 µΩ·cm per at.%)", "The resistivity of self-interstitials in conductors for wiring (those whose own defects typically add over 60 µΩ·cm per at.%)", "The resistivity of vacancies in conductors for wiring (those whose own defects typically add over 60 µΩ·cm per at.%)", "The resistivity of antisites in conductors for wiring (those whose own defects typically add over 60 µΩ·cm per at.%)"], "structures, in r²SCAN": {"crystal": {"primitive vectors, Å": [[0.0, -3.0947, 0.0], [-5.545, 0.0, 0.0], [0.0, 0.0, -6.3721]], "atoms, Å": ["Si -1.7534 -2.3211 -0.3642", "Si -3.7915 -0.7737 -6.008", "Si -4.5259 -2.3211 -2.8219", "Si -1.0191 -0.7737 -3.5502", "Rh -2.7604 -2.3211 -4.4763", "Rh -2.7846 -0.7737 -1.8959", "Rh -5.5329 -2.3211 -5.0819", "Rh -0.0121 -0.7737 -1.2902"], "supercell, in primitive vectors": [[-3, 2, 0], [-3, -2, 0], [3, 0, 2]]}, "Si between the sites": {"place in the crystal, Å": [-1.525, -0.774, -5.696], "nearest atoms, from there": ["Si 0 0 0", "Si -0.242 1.882 -1.26", "Si -0.242 -1.882 -1.26", "Rh 1.513 1.699 0.63", "Rh 1.513 -1.699 0.63", "Si 0.627 0 2.28", "Rh -1.221 1.663 1.163", "Rh -1.221 -1.663 1.163", "Rh 1.511 0 -1.892", "Si -2.424 0 -0.235", "Rh -1.199 0 -2.456", "Si 3.301 0 -0.266", "Si 0.513 -3.216 2.167", "Si 0.513 3.216 2.167", "Rh -1.239 0 3.746", "Si -2.289 -3.203 -0.327", "Si -2.289 3.203 -0.327", "Rh 1.527 3.247 -1.964", "Rh 1.527 -3.247 -1.964", "Si 2.557 1.595 2.913", "Si 2.557 -1.595 2.913", "Si 0.504 0 -4.19", "Rh -3.999 1.616 0.596", "Rh -3.999 -1.616 0.596", "Si -2.988 1.56 2.859", "Si -2.988 -1.56 2.859"]}, "Rh between the sites": {"place in the crystal, Å": [-1.73, -0.774, -5.76], "nearest atoms, from there": ["Rh 0 0 0", "Si 0.02 1.886 -1.132", "Si 0.02 -1.886 -1.132", "Si -2.243 0 -0.073", "Si 0.723 0 2.187", "Rh -1.051 1.934 1.392", "Rh -1.051 -1.934 1.392", "Rh 1.75 0 -1.961", "Rh 1.763 1.851 0.697", "Rh 1.763 -1.851 0.697", "Rh -1.025 0 -2.562", "Si 3.383 0 -0.185", "Si -2.081 -3.218 -0.257", "Si -2.081 3.218 -0.257", "Rh -1.045 0 3.819", "Si 0.704 -3.264 2.276", "Si 0.704 3.264 2.276", "Rh 1.736 3.265 -1.922", "Rh 1.736 -3.265 -1.922", "Rh -3.81 1.639 0.678", "Rh -3.81 -1.639 0.678", "Si 0.705 0 -4.188", "Rh -3.816 0 -1.867", "Si 2.724 1.58 2.926", "Si 2.724 -1.58 2.926", "Rh -1.067 3.307 -2.548", "Rh -1.067 -3.307 -2.548"]}, "a vacancy on the Si site": {"place in the crystal, Å": [-1.753, -2.321, -0.364], "nearest atoms, from there": ["Rh -1.081 -1.504 -1.568", "Rh -1.081 1.504 -1.568", "Rh 1.795 0 1.701", "Si -2.006 1.433 0.671", "Si -2.006 -1.433 0.671", "Rh -1.052 0 2.338", "Rh 1.745 -1.621 -0.977", "Rh 1.745 1.621 -0.977", "Si -0.006 -2.97 -0.001", "Si -0.006 2.97 -0.001", "Si 0.725 -1.515 -3.179", "Si 0.725 1.515 -3.179", "Si 0.715 1.508 3.204", "Si 0.715 -1.508 3.204", "Si 2.754 0 -2.43", "Si -2.777 0 -2.476", "Rh -1.005 2.986 2.251", "Rh 1.768 -3.026 1.644", "Rh -1.005 -2.986 2.251", "Rh 1.768 3.026 1.644", "Si 3.496 -1.528 0.699", "Si 3.496 1.528 0.699", "Rh -3.806 0 1.666", "Rh -3.835 1.526 -0.927", "Rh -3.835 -1.526 -0.927", "Rh -1.009 0 -4.13"]}, "a vacancy on the Rh site": {"place in the crystal, Å": [-2.76, -2.321, -4.476], "nearest atoms, from there": ["Si -1.015 -1.481 -1.472", "Si -1.015 1.481 -1.472", "Si -1.716 0 1.61", "Si 1.677 -1.517 0.878", "Si 1.677 1.517 0.878", "Si 1.034 0 -2.267", "Rh -2.708 0 -0.62", "Rh 2.725 0 -0.615", "Rh -0.035 -1.527 2.535", "Rh -0.035 1.527 2.535", "Rh -0.002 -3.11 -0.006", "Rh -0.002 3.11 -0.006", "Si -1.763 -3.074 1.651", "Si -1.763 3.074 1.651", "Si 1.005 3.093 -2.248", "Si 1.005 -3.093 -2.248", "Rh -0.017 1.548 -3.773", "Rh -0.017 -1.548 -3.773", "Si 3.754 0 1.638", "Rh -2.768 -3.085 -0.596", "Rh -2.768 3.085 -0.596", "Rh 2.77 3.083 -0.611", "Rh 2.77 -3.083 -0.611", "Si -3.796 1.539 0.929", "Si -3.796 -1.539 0.929", "Si 0.998 0 4.108"]}, "Si on the Rh site": {"place in the crystal, Å": [-2.76, -2.321, -4.476], "nearest atoms, from there": ["Si 0.13 0 0.155", "Si -1.056 -1.562 -1.522", "Si -1.056 1.562 -1.522", "Si -1.856 0 1.696", "Si 1.037 0 -2.306", "Si 1.849 -1.681 0.953", "Si 1.849 1.681 0.953", "Rh 2.674 0 -0.534", "Rh -2.743 0 -0.614", "Rh -0.012 -1.465 2.459", "Rh -0.012 1.465 2.459", "Rh 0.008 -3.105 -0.001", "Rh 0.008 3.105 -0.001", "Si -1.752 -3.111 1.653", "Si -1.752 3.111 1.653", "Si 1.022 3.114 -2.261", "Si 1.022 -3.114 -2.261", "Rh -0.024 1.552 -3.758", "Rh -0.024 -1.552 -3.758", "Si 3.779 0 1.686", "Rh -2.763 -3.101 -0.604", "Rh -2.763 3.101 -0.604", "Si -3.808 1.554 0.91", "Si -3.808 -1.554 0.91", "Si 1.031 0 4.09", "Rh 2.781 3.156 -0.615", "Rh 2.781 -3.156 -0.615"]}, "Rh on the Si site": {"place in the crystal, Å": [-1.753, -2.321, -0.364], "nearest atoms, from there": ["Rh -0.173 0 0.029", "Rh 1.796 0 1.736", "Si -2.002 1.415 0.68", "Si -2.002 -1.415 0.68", "Rh 1.735 -1.689 -1.001", "Rh 1.735 1.689 -1.001", "Rh -1.067 -1.719 -1.669", "Rh -1.067 1.719 -1.669", "Rh -1.015 0 2.493", "Si -0.001 -3.058 0.002", "Si -0.001 3.058 0.002", "Si 2.731 0 -2.413", "Si -2.708 0 -2.446", "Si 0.727 1.548 3.238", "Si 0.727 -1.548 3.238", "Si 0.741 -1.562 -3.234", "Si 0.741 1.562 -3.234", "Rh -1.008 2.998 2.234", "Rh -1.008 -2.998 2.234", "Si 3.49 -1.528 0.701", "Si 3.49 1.528 0.701", "Rh 1.766 -3.039 1.645", "Rh 1.766 3.039 1.645", "Rh -3.781 0 1.681", "Rh -3.805 1.54 -0.93", "Rh -3.805 -1.54 -0.93", "Rh -0.993 0 -4.124"]}}, "run_times": ["r²SCAN relaxation of the perfect crystal (8 atoms): 25 s on 8 vCPUs (AMD EPYC).", "r²SCAN relaxations from several starts, without symmetry, in the DFT code, 6 runs (63 to 65 atoms): 300 to 631 s each on 16 vCPUs (AMD EPYC).", "r²SCAN search for lower electronic states in the DFT code, 6 runs (63 to 65 atoms): 337 to 426 s each on 16 vCPUs (AMD EPYC).", "PBEsol stresses of the perfect crystal, for its volume, in the DFT code (8 atoms): 35 s on 8 vCPUs (AMD EPYC).", "PBEsol search for lower electronic states in the DFT code, 6 runs (63 to 65 atoms): 135 to 185 s each on 16 vCPUs (AMD EPYC).", "RPBE stresses of the perfect crystal, for its volume, in the DFT code (8 atoms): 33 s on 8 vCPUs (AMD EPYC).", "RPBE search for lower electronic states in the DFT code, 6 runs (63 to 65 atoms): 137 to 174 s each on 16 vCPUs (AMD EPYC).", "r²SCAN relaxation, 6 runs (191 to 193 atoms): 336 to 512 s each on 16 vCPUs (AMD EPYC).", "r²SCAN residual resistivity in the DFT code, 16 runs (63 to 193 atoms): 102 to 477 s each on 16 vCPUs (AMD EPYC).", "PBEsol residual resistivity in the DFT code, 6 runs (191 to 193 atoms): 291 to 424 s each on 16 vCPUs (AMD EPYC).", "RPBE residual resistivity in the DFT code, 6 runs (191 to 193 atoms): 332 to 749 s each on 16 vCPUs (AMD EPYC, Intel Xeon).", "LAK stresses of the perfect crystal, for its volume, in the DFT code (8 atoms): 53 s on 8 vCPUs (AMD EPYC).", "LAK residual resistivity in the DFT code, 6 runs (191 to 193 atoms): 332 to 468 s each on 16 vCPUs (AMD EPYC).", "r²SCAN single point on the perfect supercell in the DFT code, 2 runs (64 to 192 atoms): 18 to 45 s each on 16 vCPUs (AMD EPYC).", "PBEsol single point on the perfect supercell in the DFT code (192 atoms): 60 s on 16 vCPUs (Intel Xeon).", "RPBE single point on the perfect supercell in the DFT code (192 atoms): 29 s on 16 vCPUs (AMD EPYC).", "r²SCAN stresses of the perfect crystal, for its volume, in the DFT code (8 atoms): 57 s on 8 vCPUs (AMD EPYC)."]}